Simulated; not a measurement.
{"formula": "BaCo4Sb2O12", "space_group": "I4/m", "property": "orbital make-up of the electronic states", "method": {"name": "r²SCAN+U (U = 2.3 eV on Co), with Löwdin's projections of the states", "program": "our DFT code", "known_error": "In our tests on eleven compounds of Cr to Ni, VASP's U, which acts on other orbitals than our DFT code's, gave the d states 1 to 9 points more of the valence edge, in one made the lowest empty state another band's, and moved the d states' centre up by up to 0.4 eV and the anion's p down by up to 0.6 in the five where those were compared, while another choice of orbitals often changes a share by 10 to 60% of itself."}, "notes": ["Our DFT code projects the states on free atoms' orbitals, made orthogonal by Löwdin's method, and our own script averages over energy, so counts and shares are approximate.", "A shell's centre is the mean energy of the middle 80% of its filled states, over all its element's atoms, and its marks are the means around their 10% and 90% points. Its count includes its share of the bonds, so a formally empty shell has one too.", "What a shell has below the lowest energy that is counted, as in the 2s bands of N, O and F, is left out, so its count can be short.", "Energies are from the valence-band top, and states are counted down to −12 eV, or −17 for Ba 5p and Sb 5s. A shell may have gaps between its marks, so its centre is a mean and needn't be a level. Weight in a distant band can pull a mark far out, and the centre too.", "The U lowers the filled states of the shell that it acts on and raises the empty ones, so these figures depend on its size.", "The shares of the highest filled and the lowest empty state are means over any states that are degenerate with them. Those within 0.3 eV can differ, since a flatter band nearby can outweigh that state.", "The rest of the states lies in shells that aren't named, such as most elements' outer s, or in no orbital, as between the atoms. Most metals' empty p shells aren't projected on, so their neighbours' counts and shares take in part of that weight.", "The empty d shell of Ba is projected on for the shares, and not for the counts.", "The d shell of Ba is wide enough to take in part of the neighbours' states, so its weight in the filled states can be too high.", "These states are calculated without spin–orbit coupling, which would split Ba 5p and Sb 5p.", "The remaining notes are on the crystal's structure and ground state.", "In a compound of low-spin Fe, Co or Ni without moments, the gap in r²SCAN+U can be too wide as well as too narrow."], "structure": {"cell": {"a": 9.834, "c": 8.823}, "sites": [["Ba", "4e", 0, 0, 0.2115], ["Co", "16i", 0.1522, 0.3292, 0.1662], ["Sb", "8h", 0.1601, 0.6463, 0], ["O", "8h", 0.1486, 0.1983, 0], ["O", "8h", 0.1594, 0.4492, 0], ["O", "16i", 0.0402, 0.6708, 0.1741], ["O", "16i", 0.1554, 0.2006, 0.332]], "relaxed_in": "r²SCAN+U (U = 2.3 eV on Co)", "starting_structure": "a guess, made by putting other elements into another crystal's structure, and relaxing or resizing it with learned potentials"}, "values": {"filled_shells": {"Ba 5p": {"electrons_per_atom": 5.9, "centre_eV": -11.1, "lower_mark_eV": -11.5, "upper_mark_eV": -10.2}, "Co 3d": {"electrons_per_atom": 7.1, "centre_eV": -2.16, "lower_mark_eV": -4.9, "upper_mark_eV": -0.4}, "Sb 5s": {"electrons_per_atom": 0.7, "centre_eV": -8.2, "lower_mark_eV": -8.7, "upper_mark_eV": -3.7}, "Sb 5p": {"electrons_per_atom": 1.0, "centre_eV": -5.21, "lower_mark_eV": -6.4, "upper_mark_eV": -2.1}, "O 2p": {"electrons_per_atom": 5.0, "centre_eV": -3.25, "lower_mark_eV": -6.2, "upper_mark_eV": -0.8}}, "shares_within_0.3_eV_of_the_valence_band_top_percent": {"O 2p": 50, "Co 3d": 48, "the rest": 1}, "shares_within_0.3_eV_of_the_conduction_band_bottom_percent": {"Co 3d": 72, "O 2p": 16, "Sb 5s": 2, "Ba 5d": 1, "Sb 5p": 1, "the rest": 8}, "shares_of_the_highest_filled_state_percent": {"O 2p": 54, "Co 3d": 44, "the rest": 1}, "shares_of_the_lowest_empty_state_percent": {"Co 3d": 74, "O 2p": 12, "Ba 5d": 2, "Sb 5s": 2, "Sb 5p": 1, "the rest": 9}}, "ground_state": {"method": "r²SCAN+U", "program": "our DFT code", "energy_above_hull_meV_per_atom": 7, "magnetic_order": "none"}, "notes_on_the_results": {"notes": ["The highest energy at which Ba 5p holds most of the states is −10.94 eV, and the next band begins 2.20 eV above that."]}, "run_times": {"this_property": ["Our DFT code, r²SCAN+U single point with density of states, 2 runs (38 atoms, 4×4×4 k-mesh, 9×9×9 k-mesh for the density of states): 1.7 to 1.8 min each on 16 vCPUs (AMD EPYC).", "Of these, the runs added for the analysis of the shells (methods run: r²SCAN+U) used 28 vCPU-minutes.", "Of these, the runs added for the analysis of the band edges (methods run: r²SCAN+U) used 28 vCPU-minutes.", "A calculation may also rest on runs that weren't added for it."]}}